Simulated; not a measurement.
{"formula": "CsRb2YBr6", "space_group": "P2_1/c", "property": "Bader charges", "method": {"name": "r²SCAN+rVV10, with Bader's analysis of the density", "program": "our DFT code", "known_error": "In our tests on over 100 crystals, our DFT code's and VASP's mean charges of an element differed by 0.01 e in the median, and by about 0.3 e at most, in perchlorates, where our DFT code's match a calculation with all the electrons."}, "notes": ["A Bader charge is not an oxidation state: in a salt it's usually smaller, and in an alloy it also counts how the atoms share the space.", "Our own script averages the atoms' charges, and gives any maximum of the density on a bond between two like atoms of a non-metal or metalloid to those atoms.", "The remaining notes are on the crystal's structure and ground state.", "The gap of a halide in r²SCAN+rVV10 is typically 25 to 35% too narrow, by our tests."], "structure": {"cell": {"a": 7.93, "b": 8.847, "c": 13.163, "beta": 121.82}, "sites": [["Cs", "2a", 0, 0, 0], ["Rb", "4e", 0.2014, 0.0858, 0.7399], ["Y", "2d", 0.5, 0, 0.5], ["Br", "4e", 0.1615, 0.1601, 0.4502], ["Br", "4e", 0.2683, 0.7364, 0.4076], ["Br", "4e", 0.4313, 0.0788, 0.2762]], "relaxed_in": "r²SCAN+rVV10", "starting_structure": "a calculated one from the Alexandria database"}, "values": {"mean_charges_e": {"Cs": 0.85, "Rb": 0.86, "Y": 2.1, "Br": -0.78}, "mean_basin_volumes_Å3": {"Cs": 39.5, "Rb": 29.6, "Y": 14.7, "Br": 44.3}}, "ground_state": {"method": "r²SCAN+rVV10", "program": "our DFT code", "energy_above_hull_meV_per_atom": 38, "magnetic_order": "none"}, "notes_on_the_results": {"notes": ["The basins leave out 3% of the cell, where the density is under 0.001 electrons per bohr³."]}, "run_times": {"this_property": ["Our DFT code, r²SCAN+rVV10 single point with Bader charges (20 atoms, 60 k-points): 40 s on 16 vCPUs (Intel Xeon)."]}}